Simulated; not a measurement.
{"formula": "Cd2(SeO3)F2", "space_group": "Pnma", "property": "lattice thermal conductivity", "of": {"temperature_K": 300}, "method": {"name": "the phonons' Boltzmann equation with three-phonon, four-phonon and isotope scattering, and wave-like tunnelling between branches, on forces from r²SCAN", "program": "The DFT code, phono3py 4.13 and FourPhonon 1.3, with our own scripts for the force constants", "known_error": "In our test of r²SCAN near 300 K on 7 crystals with such strongly damped phonons, it was typically a factor of 1.4 from the measured value, and mostly too low."}, "notes": ["The conductivity is a mean over directions, for the perfect lattice as it is at 0 K, whether or not that survives to this temperature.", "The force constants were fitted to the forces in 46 randomly displaced supercells, with Born charges found by perturbation theory with r²SCAN.", "The strongest bonds set the cubic forces' share, which says little of a loosely held atom.", "The carriers' medians are weighted by the heat that each mode carries, and that of the free path needn't be the product of the other two. These medians follow whichever modes still carry the heat, so more scattering can raise them.", "Branches are counted from the lowest at each wavevector.", "The phonons' mesh has 175 wavevectors, and a listed mode's share of the heat is that of all its equivalent wavevectors together. The modes nearest Γ also stand for the longer waves that the mesh misses, so their shares, and those of the lowest frequencies, depend on the mesh.", "Tunnelling between branches is in the conductivity, and is left out of the shares of the heat and of the medians.", "Wavevectors q are in the reciprocal axes of the conventional cell.", "The remaining notes are on the crystal's structure and ground state.", "The gap in r²SCAN is typically 20 to 30% too narrow, by our tests."], "caution": "Some of these results are doubtful; see the notes after them.", "values": {"conductivity_W_per_m_K": 1.9, "conductivity_by_axis_W_per_m_K": {"a": 1.8, "b": 2.2, "c": 1.6}, "isotopically_pure_conductivity_W_per_m_K": 1.9, "conductivity_in_100_nm_grains_W_per_m_K": 1.4, "conductivity_by_axis_within_one_100_nm_grain_W_per_m_K": {"a": 1.4, "b": 1.7, "c": 1.2}, "frequency_below_which_heat_is_carried_in_100_nm_grains_cm-1": {"50%": 40, "90%": 173}, "percent_of_heat_by_the_lowest_three_branches_in_100_nm_grains": 63, "lattice_thermal_diffusivity_mm2_per_s": 0.81, "isochoric_heat_capacity_MJ_per_m3_K": 2.29, "heat_carriers": {"median_free_path_nm": 26, "median_speed_km_per_s": 1.9, "median_lifetime_ps": 12, "percent_of_heat_capacity_that_carries_half_the_heat": 0.6}, "frequency_below_which_heat_is_carried_cm-1": {"50%": 35, "90%": 131}, "percent_of_heat_by_frequency_cm-1": {"0 to 50": 75, "50 to 100": 12, "100 to 150": 4, "150 to 200": 3, "200 to 250": 1, "250 to 300": 1, "over 300": 4}, "percent_of_heat_by_branch": {"1": 31, "2": 26, "3": 15, "4": 4, "5": 4, "6": 1, "7 to 96": 19}, "modes_that_carry_the_most_heat": [{"branch": 1, "at": "q = (0, 1/5, 0)", "equivalent_wavevectors": 2, "frequency_cm-1": 12, "speed_km_per_s": 1.9, "lifetime_ps": 110, "percent_of_heat": 3.6}, {"branch": 1, "at": "q = (1/5, 0, 0)", "equivalent_wavevectors": 2, "frequency_cm-1": 17, "speed_km_per_s": 1.9, "lifetime_ps": 62, "percent_of_heat": 3.0}, {"branch": 2, "at": "q = (1/5, 0, 0)", "equivalent_wavevectors": 2, "frequency_cm-1": 18, "speed_km_per_s": 2.1, "lifetime_ps": 49, "percent_of_heat": 2.9}, {"branch": 2, "at": "q = (1/5, 1/5, 0)", "equivalent_wavevectors": 4, "frequency_cm-1": 27, "speed_km_per_s": 2.4, "lifetime_ps": 23, "percent_of_heat": 2.9}, {"branch": 2, "at": "q = (1/5, 1/5, 1/7)", "equivalent_wavevectors": 8, "frequency_cm-1": 31, "speed_km_per_s": 2.2, "lifetime_ps": 15, "percent_of_heat": 2.8}, {"branch": 3, "at": "q = (0, 1/5, 0)", "equivalent_wavevectors": 2, "frequency_cm-1": 28, "speed_km_per_s": 4.3, "lifetime_ps": 16, "percent_of_heat": 2.7}, {"branch": 1, "at": "q = (0, 0, 1/7)", "equivalent_wavevectors": 2, "frequency_cm-1": 16, "speed_km_per_s": 1.9, "lifetime_ps": 53, "percent_of_heat": 2.7}, {"branch": 1, "at": "q = (0, 1/5, 1/7)", "equivalent_wavevectors": 4, "frequency_cm-1": 20, "speed_km_per_s": 1.9, "lifetime_ps": 34, "percent_of_heat": 2.5}], "heat_capacity_weighted_anharmonic_linewidth_percent_of_frequency": 4.0, "cubic_forces_at_classical_thermal_displacements_percent_of_harmonic": 18, "four_phonon_percent_of_heat_carrying_phonons_scattering": 14, "tunnelling_percent_of_conductivity": 19}, "structure": {"cell": {"a": 7.857, "b": 10.605, "c": 5.765}, "sites": [["Cd", "8d", 0.0958, 0.0687, 0.2492], ["Se", "4c", 0.3243, 0.25, 0.8563], ["O", "4c", 0.1798, 0.25, 0.0823], ["O", "8d", 0.0499, 0.6256, 0.4288], ["F", "8d", 0.1564, 0.5522, 0.9361]], "relaxed_in": "r²SCAN", "starting_structure": "a measured one from the Crystallography Open Database"}, "ground_state": {"method": "r²SCAN", "program": "dft", "energy_above_hull_meV_per_atom": 0, "magnetic_order": "none"}, "notes_on_the_results": {"notes": ["The conductivity would be 14% higher without four-phonon scattering, and unchanged in the relaxation-time approximation.", "Our own correction for the longest sound waves, which phono3py's mesh samples poorly, gives 14% of the conductivity.", "The grains' walls are taken to scatter every phonon. The conductivity in grains includes 0.36 W/(m K) of tunnelling, which was calculated again with the walls' scattering added to the modes' widths. The values by axis within one grain include tunnelling.", "Tunnelling isn't calculated again for the mean values without four-phonon scattering and with one isotope of each element, but is held at 0.36 W/(m K).", "By the fitted force constants, the lowest optical mode at Γ is 41 cm⁻¹, with 74% of its kinetic energy on Cd and 10% on Se; and the lowest mode of the waves that double the cell, at q = (0, 1/2, 0), is 30 cm⁻¹, moving the atoms mostly along a, with 64% of its kinetic energy on Cd and 17% on Se. Under 40 cm⁻¹ the fit can be off by tens of cm⁻¹, and can hide a weak instability. A mode can be low because its atoms are heavy, so these shares needn't show which atom is held most loosely.", "At 300 K its phonons are strongly damped. Heat then also shifts their frequencies, which is left out, and can change the value by a third or more.", "A separate calculation of its harmonic spectrum, by frozen waves, found no imaginary mode at its own wavevectors."]}, "run_times": {"this_property": ["Drawing of randomly displaced supercells: 2 s on 4 vCPUs (AMD EPYC).", "r²SCAN single point, 50 runs: from 11 s (96 atoms, 2 k-points) to 2.4 min (160 atoms, 6 k-points) on 16 vCPUs, summing to 36 min.", "r²SCAN DFPT permittivity and Born charges with their ground state (32 atoms, 24 k-points, further k-points of its own for the field's response): 40 s on 16 vCPUs (Intel Xeon).", "phono3py and FourPhonon, phonon Boltzmann transport with three-phonon scattering and randomly sampled four-phonon processes, after a fit of force constants to given forces (32 atoms, 175 three-phonon q-points): 5.9 min on 16 vCPUs (Intel Xeon).", "Together these used 11 vCPU-hours."]}}